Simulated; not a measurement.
{"series": "on Si(100)-(2×1), with one OH and one H on each dimer, and every OH on the same side of the row: Ti(NMe₂)₄ loses one NMe₂ after another, the first as it arrives from the gas", "what_changes": "the number of ligands already lost", "about": "These values are gathered from the members' own records, and the series may have further members that aren't given here. A pair of members is compared in the methods that have both. The methods disagree on it if two put it in opposite orders, each by more than any stated margin, and it's otherwise too close to tell if one is within that margin. Signs are counted likewise. A percentage is null where the mean size is within the margin. Agreement between methods doesn't show that they're right.", "quantities": [{"quantity": "the largest rise on the whole way from the reactants to the products, any desorption included, in eV", "methods_and_checks": ["Plane-wave PAW DFT on slabs in VASP 6.6.1, with no zero-point terms. A learned potential proposed the structures, r²SCAN+rVV10 converged them, and any other method is a single point on those. This sort of step missed our check against measurements. Against 4 measured apparent activation energies, of silanes with silica's OH and of water with Al–CH₃, with zero-point terms added, r²SCAN+rVV10 was off by 0.27 eV on average (31% of their mean size), and too low in 2. On the same structures the error was 0.26 eV (30%) in HSE06-D3(BJ), 0.28 eV (33%) in rev-vdW-DF2, 0.48 eV (56%) in RPBE. Of 5 differences over 0.3 eV between those cases, r²SCAN+rVV10 had the right sign in 3, and was off by 0.45 eV (55%) on average. One reference was measured in supercritical CO₂, and one is our slope through two measured rates. No barrier of a metal precursor, or on a nitride, was checked. As a rough test of energies, one molecule's ligand exchanges in r²SCAN+rVV10 released this share of a whole cycle's measured heat, which includes the film's condensation: 72% for Al₂O₃. These checks, and any counts of repeated searches, are from calculations in our DFT code, another code. On our DFT code's structures for 81 cases, VASP's barriers and energies differed from that code's by a mean 0.016 eV in r²SCAN+rVV10 (1.4% of their mean size), by 0.009 eV or less in HSE06-D3(BJ) and RPBE (under 1%), and by 0.031 eV in rev-vdW-DF2 (3%). In the 38 quickest of 64 cases that were repeated whole, r²SCAN+rVV10's values differed by a median 0.013 eV (1%). But three of those searches ended with another path or site, and had values up to fourfold, or 1.5 eV, apart. RPBE has no dispersion term, so can put a state that dispersion binds, as it does a large adsorbed molecule, far too high. The methods' agreement is therefore also counted without it. A value “on a cluster” is a hybrid's on the slab, corrected to the named method on a cluster that is cut from it, and so isn't independent of that hybrid's."], "members": [{"member": "0", "r²SCAN+rVV10": 0.66, "HSE06-D3(BJ)": 0.49, "rev-vdW-DF2": 0.59, "RPBE": 0.97, "ωB97M-V on a cluster": 0.55}, {"member": "1", "note": "Its own record lists a doubt. Its step draws two distant sites together, and its energies may be far lower at a closer pair.", "r²SCAN+rVV10": 0.5, "CCSD(T) on a cluster": 0.53, "HSE06-D3(BJ)": 0.38, "rev-vdW-DF2": 0.44, "RPBE": 0.24, "ωB97M-V on a cluster": 0.42}], "agreement": {"margin": 0.03, "all methods but RPBE and ωB97M-V on a cluster and CCSD(T) on a cluster": {"on_each_member's_sign": {"agree": 2, "disagree": 0}, "on_each_pair's_order": {"agree": 1, "disagree": 0}}, "all methods": {"on_each_member's_sign": {"agree": 2, "disagree": 0}, "on_each_pair's_order": {"agree": 1, "disagree": 0}}, "HSE06-D3(BJ) against r²SCAN+rVV10": {"on_each_member's_sign": {"agree": 2, "disagree": 0}, "on_each_pair's_order": {"agree": 1, "disagree": 0}, "mean_difference": -0.145, "mean_absolute_difference_as_percent_of_the_mean_size": 25.0, "mean_absolute_difference_in_changes_between_members_as_percent_of_their_mean_size": 31.3}, "rev-vdW-DF2 against r²SCAN+rVV10": {"on_each_member's_sign": {"agree": 2, "disagree": 0}, "on_each_pair's_order": {"agree": 1, "disagree": 0}, "mean_difference": -0.065, "mean_absolute_difference_as_percent_of_the_mean_size": 11.2, "mean_absolute_difference_in_changes_between_members_as_percent_of_their_mean_size": 6.3}, "RPBE against r²SCAN+rVV10": {"on_each_member's_sign": {"agree": 2, "disagree": 0}, "on_each_pair's_order": {"agree": 1, "disagree": 0}, "mean_difference": 0.025, "mean_absolute_difference_as_percent_of_the_mean_size": 49.1, "mean_absolute_difference_in_changes_between_members_as_percent_of_their_mean_size": 356.2}, "ωB97M-V on a cluster against r²SCAN+rVV10": {"on_each_member's_sign": {"agree": 2, "disagree": 0}, "on_each_pair's_order": {"agree": 1, "disagree": 0}, "mean_difference": -0.095, "mean_absolute_difference_as_percent_of_the_mean_size": 16.4, "mean_absolute_difference_in_changes_between_members_as_percent_of_their_mean_size": 18.7}}}, {"quantity": "the reaction energy, in eV", "methods_and_checks": ["Plane-wave PAW DFT on slabs in VASP 6.6.1, with no zero-point terms. A learned potential proposed the structures, r²SCAN+rVV10 converged them, and any other method is a single point on those. This sort of step missed our check against measurements. Against 4 measured apparent activation energies, of silanes with silica's OH and of water with Al–CH₃, with zero-point terms added, r²SCAN+rVV10 was off by 0.27 eV on average (31% of their mean size), and too low in 2. On the same structures the error was 0.26 eV (30%) in HSE06-D3(BJ), 0.28 eV (33%) in rev-vdW-DF2, 0.48 eV (56%) in RPBE. Of 5 differences over 0.3 eV between those cases, r²SCAN+rVV10 had the right sign in 3, and was off by 0.45 eV (55%) on average. One reference was measured in supercritical CO₂, and one is our slope through two measured rates. No barrier of a metal precursor, or on a nitride, was checked. As a rough test of energies, one molecule's ligand exchanges in r²SCAN+rVV10 released this share of a whole cycle's measured heat, which includes the film's condensation: 72% for Al₂O₃. These checks, and any counts of repeated searches, are from calculations in our DFT code, another code. On our DFT code's structures for 81 cases, VASP's barriers and energies differed from that code's by a mean 0.016 eV in r²SCAN+rVV10 (1.4% of their mean size), by 0.009 eV or less in HSE06-D3(BJ) and RPBE (under 1%), and by 0.031 eV in rev-vdW-DF2 (3%). In the 38 quickest of 64 cases that were repeated whole, r²SCAN+rVV10's values differed by a median 0.013 eV (1%). But three of those searches ended with another path or site, and had values up to fourfold, or 1.5 eV, apart. RPBE has no dispersion term, so can put a state that dispersion binds, as it does a large adsorbed molecule, far too high. The methods' agreement is therefore also counted without it. A value “on a cluster” is a hybrid's on the slab, corrected to the named method on a cluster that is cut from it, and so isn't independent of that hybrid's."], "members": [{"member": "0", "r²SCAN+rVV10": -1.54, "HSE06-D3(BJ)": -1.65, "rev-vdW-DF2": -1.47, "RPBE": -0.72}, {"member": "1", "note": "Its own record lists a doubt. Its step draws two distant sites together, and its energies may be far lower at a closer pair.", "r²SCAN+rVV10": 0.0, "CCSD(T) on a cluster": -0.02, "HSE06-D3(BJ)": 0.0, "rev-vdW-DF2": -0.01, "RPBE": -0.65, "ωB97M-V on a cluster": -0.1}], "agreement": {"margin": 0.03, "all methods but RPBE and CCSD(T) on a cluster and ωB97M-V on a cluster": {"on_each_member's_sign": {"agree": 1, "disagree": 0, "too_close_to_tell": 1}, "on_each_pair's_order": {"agree": 1, "disagree": 0}}, "all methods": {"on_each_member's_sign": {"agree": 1, "disagree": 0, "too_close_to_tell": 1}, "on_each_pair's_order": {"agree": 1, "disagree": 0}}, "HSE06-D3(BJ) against r²SCAN+rVV10": {"on_each_member's_sign": {"agree": 1, "disagree": 0, "too_close_to_tell": 1}, "on_each_pair's_order": {"agree": 1, "disagree": 0}, "mean_difference": -0.055, "mean_absolute_difference_as_percent_of_the_mean_size": 7.1, "mean_absolute_difference_in_changes_between_members_as_percent_of_their_mean_size": 7.1}, "rev-vdW-DF2 against r²SCAN+rVV10": {"on_each_member's_sign": {"agree": 1, "disagree": 0, "too_close_to_tell": 1}, "on_each_pair's_order": {"agree": 1, "disagree": 0}, "mean_difference": 0.03, "mean_absolute_difference_as_percent_of_the_mean_size": 5.2, "mean_absolute_difference_in_changes_between_members_as_percent_of_their_mean_size": 5.2}, "RPBE against r²SCAN+rVV10": {"on_each_member's_sign": {"agree": 1, "disagree": 0, "too_close_to_tell": 1}, "on_each_pair's_order": {"agree": 1, "disagree": 0}, "mean_difference": 0.085, "mean_absolute_difference_as_percent_of_the_mean_size": 95.5, "mean_absolute_difference_in_changes_between_members_as_percent_of_their_mean_size": 95.5}}}]}